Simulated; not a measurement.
{"formula": "BiTaO4", "space_group": "Pnna", "property": "point defect", "of": {"defect": "Sm on Bi's site"}, "method": {"name": "HSE06 supercell at one k-point, with the atoms held where r²SCAN left them after a search in PBEsol, and corrected for its size, with the 4f electrons of Sm held in the core, as many as Sm³⁺ has", "program": "VASP 6.6.1, with our DFT code for the band gap and the permittivities, and pydefect 0.10.1 for the correction", "known_error": "This sort of defect wasn't checked systematically, but donors' levels deeper than 0.1 eV were 0.3 eV from measured ones on average, and anion vacancies' 0.5 eV; any level at which the 4f shell of Sm gains or loses an electron is missing, and so is any charge that needs one."}, "notes": ["Charges from +4 to −2 were calculated, in a supercell of 96 atoms whose images lie 11.3 Å apart. There, at one mean-value k-point, away from Γ, VASP relaxed 25 defect structures with PBEsol, and then, with r²SCAN, the best at each charge that the defect held. A relaxation stops, often at its first step in the second functional, once it is predicted to gain under 4 meV more in the first or 8 meV in the second, and that gain is counted. One that runs out of steps may have up to 50 meV left. The size correction (after Kumagai and Oba) uses a static permittivity of 30 to 112 by axis.", "The 4f electrons of Sm are held in the core, so any band edge, level or trapping that they would bring is left out.", "An electron that might trap itself beside it wasn't sought. Only the nearest neighbours are listed, so longer bonds may be left out.", "In such a compound of Bi and Ta, HSE06's gap may be too wide as well as too narrow, and the levels' depths err with it.", "The remaining notes are on the crystal's structure and ground state.", "With spin–orbit coupling a gap in r²SCAN is usually too narrow, so it needn't be nearer the real one than the gap without."], "caution": "Some of these results are doubtful; see the notes after them.", "structure": {"cell": {"a": 5.66, "b": 11.801, "c": 4.985}, "sites": [["Bi", "4c", 0.25, 0, 0.2209], ["Ta", "4d", 0.6361, 0.25, 0.25], ["O", "8e", 0.0849, 0.0977, 0.9123], ["O", "8e", 0.1435, 0.6959, 0.0058]], "relaxed_in": "r²SCAN", "starting_structure": "a measured one from the Crystallography Open Database"}, "values": {"host_band_gap_eV": 4.45, "stable_charges": null, "transition_levels": [{"charges": "+3/0", "above_valence_band_eV": null, "below_conduction_band_eV": null}, {"charges": "0/-2", "above_valence_band_eV": null, "below_conduction_band_eV": null}]}, "ground_state": {"method": "r²SCAN", "program": "our DFT code", "energy_above_hull_meV_per_atom": 0, "magnetic_order": "none"}, "notes_on_the_results": {"notes": ["VASP then ran HSE06 on six of the defect's structures and on the perfect cell, with the atoms held. Those are the states that were stable in r²SCAN or might become so, and the hybrid hasn't tested any other charge. The valence-band top is the perfect cell's highest level, moved by r²SCAN's step from its k-point to the true top, and the gap of 4.5 eV is HSE06's by our DFT code. These values leave out spin–orbit coupling, which narrows the ground state's gap by 0.27 eV.", "The study in r²SCAN has these doubts. At a charge of −2, but for the move of the conduction-band bottom to HSE06's, electrons are bound hardly more deeply than in the perfect crystal, if at all, and may lie on the host. So that charge isn't counted. The closed shell at a charge of +2 came out unstable beside a stable open one, from whose structure it wasn't started. So a lower form or spin of it may have been missed, and its energy and levels aren't settled. Whether a charge more negative than 0 is stable isn't known, since that turns on an energy that this method can't give. The hybrid ran only on its structures, so a level beside a charge of +2 and −2 isn't settled here either.", "As the Fermi level rises through the gap, the defect's charge seems to go from +3 to 0, then −2. (+3/0) isn't settled, and came out 0.57 eV above the valence-band top and 3.89 eV below the conduction-band bottom. It takes more than one electron at once (negative U), and there the charge +2 lies 0.75 eV higher and +1 lies 0.23 eV higher. (0/−2) isn't settled, and came out 3.77 eV above the valence-band top and 0.68 eV below the conduction-band bottom. It takes more than one electron at once (negative U), and there the charge −1 lies 0.42 eV higher.", "Counting from the valence-band top, the study from r²SCAN's energies, in the same gap, has (+3/0) at 0.52 eV; (0/−2) at 3.77 eV. Not all of that study's levels are settled.", "At a charge of 0, it has 6 O at 2.27 to 2.50 Å, where Bi had 4 O at 2.14 to 2.32 Å. At a charge of −2, it has 6 O at 2.26 to 2.52 Å, where Bi had 4 O at 2.14 to 2.32 Å. At a charge of +3, with one unpaired electron and 92% of the atoms' spin on two O, it has 7 O at 2.28 to 2.58 Å, where Bi had 5 O at 2.14 to 2.75 Å, and lies 0.7 Å off the site, and one O atom has moved 1.4 Å off its site, and two O have formed a bond of 1.35 Å.", "At a charge of +3, HSE06 leaves a force of 1.7 eV/Å, net of any in the perfect cell, on an atom, so that state might gain up to some tenths of an eV by relaxing.", "The remaining notes are on the crystal's structure and ground state.", "Without spin–orbit coupling, a wide gap in r²SCAN of an oxide of Bi is typically within about 10% of the measured edge of absorption."]}, "run_times": {"this_property": ["Our DFT code, r²SCAN single point (24 atoms, 24 k-points): 12 s on 4 vCPUs (AMD EPYC).", "Our DFT code, HSE06 single point with band energies (24 atoms, 18 k-points, bands at 3 k-points): 68 s on 16 vCPUs (AMD EPYC).", "Our DFT code, r²SCAN single point with band energies (24 atoms, 64 k-points, bands at 4 k-points): 22 s on 4 vCPUs (AMD EPYC).", "Our DFT code, r²SCAN DFPT Γ-point phonons, permittivity and Born charges with their ground state (24 atoms, 24 k-points, further k-points of its own for the field's response): 68 s on 16 vCPUs (AMD EPYC).", "Our DFT code, r²SCAN DFPT Γ-point phonons with their ground state (24 atoms, 120 k-points): 2.3 min on 16 vCPUs (AMD EPYC).", "pydefect, finite-size charge corrections, 37 runs: 2 to 9 s each on 4 vCPUs, summing to 1.9 min.", "Its runs, timed or not, include those on the perfect crystal, and the semilocal search for the defect's structures."]}}